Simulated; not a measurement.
{"material": "amorphous Ti₅₄Ni₄₆", "nominal_atomic_percent": {"Ni": 46.0, "Ti": 54.0}, "how_its_cells_were_made": "The learned potential PET-MAD-S 1.6 cooled 6 melts of about 100 atoms (starting temperature 1500 to 1700 K) at 12 to 13 K/ps, with its pressure corrected to DFT's, to 45% of their starting temperature, and then to 300 K in a few ps. VASP, in r²SCAN at one k-point, without spin, then relaxed each glass's atoms and volume at 0 K. So fast a quench leaves more disorder than a real glass has, and the composition may really crystallise or unmix.", "cell": "Number 6 of 6. One cell's values scatter about the glass's.", "atoms_in_the_cell": {"Ni": 46, "Ti": 54}, "structure": {"method": "A learned potential's quench, relaxed in r²SCAN by VASP.", "cubic_cell_side_angstrom": 11.139, "positions_angstrom": {"Ni": [[1.04, 2.41, 9.46], [4.29, 10.98, 3.05], [1.61, 0.66, 4.63], [8.64, 10.14, 1.19], [5.66, 4.2, 9.52], [6.85, 6.92, 6.73], [3.13, 7.34, 3.61], [0.31, 8.88, 9.09], [9.21, 4.17, 5.78], [9.59, 10.42, 10.05], [3.03, 5.03, 4.32], [2.62, 6.6, 6.03], [1.29, 9.96, 0.21], [6.61, 10.97, 4.12], [5.18, 4.02, 5.55], [9.81, 7.41, 2.87], [4.94, 8.85, 4.13], [8.89, 10.94, 5.35], [8.89, 5.95, 7.93], [8.3, 5.31, 2.1], [6.36, 0.7, 1.64], [10.4, 8.51, 5.14], [6.54, 5.57, 0.26], [4.73, 4.12, 3.08], [4.96, 8.05, 8.94], [6.55, 0.19, 6.58], [10.76, 4.08, 10.35], [9.02, 5.9, 10.8], [7.12, 7.23, 3.62], [6.96, 9.06, 8.02], [8.93, 8.16, 9.72], [10.92, 6.24, 6.64], [9.73, 1.84, 9.52], [0.19, 1.75, 2.52], [9.91, 1.57, 7.04], [8.47, 9.29, 3.52], [1.14, 8.36, 2.2], [8.44, 3.08, 3.5], [1.16, 4.6, 8.19], [3.1, 4.23, 6.68], [1.8, 5.19, 10.59], [7.27, 2.1, 8.38], [3.27, 1.19, 8.55], [5.5, 8.11, 0.32], [4.73, 10.62, 0.26], [1.6, 7.56, 10.96]], "Ti": [[2.41, 6.75, 8.51], [10.74, 10.05, 3.21], [2.51, 6.1, 1.64], [4.21, 4.13, 0.76], [2.8, 0.75, 10.73], [0.79, 6.77, 4.08], [10.93, 5.88, 1.21], [0.0, 10.71, 6.16], [7.0, 6.75, 9.3], [2.3, 9.43, 4.54], [1.05, 8.25, 6.82], [3.17, 3.65, 9.21], [7.93, 7.51, 1.16], [6.93, 4.73, 4.13], [7.86, 2.02, 5.75], [8.03, 3.84, 10.04], [1.49, 3.84, 3.01], [5.41, 1.91, 10.33], [10.48, 8.57, 0.44], [5.18, 10.8, 8.5], [5.0, 6.56, 5.04], [7.15, 4.41, 7.22], [4.45, 11.12, 5.46], [10.14, 3.76, 7.98], [9.35, 8.43, 7.39], [3.09, 9.22, 9.78], [3.23, 2.46, 4.69], [6.3, 9.48, 2.27], [8.44, 11.09, 8.12], [4.2, 6.35, 10.5], [0.91, 4.37, 5.68], [7.06, 9.05, 5.51], [4.15, 1.83, 1.8], [3.47, 8.86, 1.61], [1.59, 2.06, 7.01], [5.82, 2.06, 3.98], [1.56, 3.0, 0.6], [2.49, 10.45, 7.23], [1.94, 0.14, 2.2], [8.54, 0.84, 2.83], [9.7, 3.19, 1.21], [5.32, 6.44, 2.18], [10.77, 0.61, 0.52], [10.16, 4.7, 3.62], [6.8, 3.27, 1.42], [8.03, 1.18, 11.02], [4.99, 2.33, 7.22], [4.79, 5.62, 7.75], [6.93, 9.71, 10.48], [0.49, 0.15, 8.91], [8.86, 6.59, 5.26], [4.28, 8.55, 6.77], [10.9, 6.45, 9.39], [10.62, 2.0, 4.72]]}}, "density": {"method": "The volume that VASP's r²SCAN gave after the learned potential's quench.", "known_error": "Against 31 measured amorphous metals it was 3% high on average, and its root-mean-square error in a change was 9%.", "g_per_cm3": 6.35}, "resistivity": {"method": "Calculated by the Kubo–Greenwood formula, in r²SCAN without spin, by our plane-wave PAW DFT code, at 500 eV on a shifted 3×3×3 mesh. The formula's delta function is broadened to a half-width of 0.1 eV at 1/e of its height. The conductivity is averaged over the axes. The structure is VASP's relaxed one, with no thermal motion, so the temperature enters only by the Fermi function. Spin–orbit coupling, localisation beyond the cell, and a real sample's impurities, voids and surfaces are left out.", "known_error": "It narrowly missed our bar on 93 measured amorphous metals with under 40% of Mn, Fe and Co. It was about 10% low on average, and the root-mean-square error of the logarithm was 26% (32% among films), against 53% for one constant. By a split made afterwards, the 71 that are based on transition metals give 21% against 28%, with 83% of clearly different pairs in the right order, where our bar is 85%. All ten that measure over 300 µΩ cm came out at 0.4 to 0.7 of that. Only one of the 93 held nitrogen, and none was a boride or phosphide of an early transition metal.", "cautions": ["Some of these results are doubtful; see the notes after them."], "at_300_k_microohm_cm": 227.0, "at_other_broadenings_microohm_cm": {"0.05 eV": 235.0, "0.2 eV": 216.0, "0.4 eV": 193.0}, "notes_on_the_results": {"cautions": ["In this cell, the program found no broadening at which the conductivity is level at 300 K.", "The ten checked alloys that were calculated at over 200 µΩ cm came out at 0.5 to 1.4 of their measured values, and mostly too low."]}}, "density_of_states": {"method": "Our sums over the same levels, in r²SCAN without spin, by our plane-wave PAW DFT code, each broadened by exp(−x²/s²) with s = 0.15 eV, and counting both spins.", "known_error": "It wasn't checked against measurements. A measured Sommerfeld coefficient is larger than the bare one, by the electrons' coupling to vibrations and spins.", "at_the_fermi_level_per_ev_and_atom": 0.85}, "run_times": ["r²SCAN ground state and Kubo–Greenwood sums in our DFT code (100 atoms): 322 s on 16 vCPUs (AMD EPYC)."]}